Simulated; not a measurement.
{"formula": "Sc4RhAgAu2", "space_group": "R-3m", "property": "electric field gradients and quadrupole couplings", "method": {"name": "r²SCAN", "program": "dft", "known_error": "In our tests on 74 crystals, 83 quadrupole couplings of various elements lay typically 10% from the measured ones, and within 25% four times in five, though small ones can be far off."}, "notes": ["Spin–orbit coupling is left out, which can move the gradients at and beside Au. In our tests it moved some heavy elements' by next to nothing, and Bi's in Bi₂Se₃ by over half."], "caution": "Some of these results are doubtful; see the notes after them.", "structure": {"cell": {"a": 4.739, "c": 23.184}, "sites": [["Sc", "6c", 0, 0, 0.1196], ["Sc", "6c", 0, 0, 0.3705], ["Rh", "3a", 0, 0, 0], ["Ag", "3b", 0, 0, 0.5], ["Au", "6c", 0, 0, 0.2462]], "relaxed_in": "r²SCAN", "starting_structure": "a calculated one from the Alexandria database"}, "values": {"sites": null}, "ground_state": {"method": "r²SCAN", "program": "dft", "energy_above_hull_meV_per_atom": 32, "magnetic_order": "none"}, "notes_on_the_results": {"notes": ["The gradients are for atoms at rest. Vzz is the tensor's principal value of largest size, in 10²¹ V/m², and η its asymmetry. C_Q is the size of eQVzz/h, for ¹⁹⁷Au, which has spin 3/2 and Q = +547 mb (Stone, IAEA, INDC(NDS)-0833, 2021). A site's number counts its element's sites in the structure's order. None is given as a value, since a gradient at Au didn't settle.", "The gradient at Au didn't settle, since its Vzz of about +0.14 changes by 0.11 on a coarser mesh of k-points.", "Vzz at other sites: Sc1 −0.60, Sc2 +0.66, Rh +2.36, Ag −2.08.", "At another element's site that isn't called unsure, a coarser mesh of k-points may change the gradient by up to a quarter, or by 0.04 × 10²¹ V/m² where it is small."]}, "run_times": {"this_property": ["r²SCAN single point with electric field gradients, 2 runs (8 atoms, 800 eV cutoff): 21 s (1,372 k-points) and 35 s (2,916 k-points) on 16 vCPUs (AMD EPYC)."]}}